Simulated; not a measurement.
{"formula": "Cr5O9", "space_group": "P-1", "property": "plasma frequency and Fermi velocity", "method": {"name": "r²SCAN+U (U = 1 eV on Cr)", "program": "The DFT code and BoltzTraP2 26.3.1", "known_error": "In our tests on 28 metals, its plasma frequencies missed the measured ones by 13% in the median and were mostly too high, most of all in the magnets Fe and FeSn, at 1.7 and 2.6 times the measured."}, "notes": ["BoltzTraP2 interpolated the bands from 3194 irreducible k-points. The sums over the Fermi surface are at 300 K, without spin–orbit coupling. The plasma frequency is Drude's, unscreened. All electrons are taken to have one mean free path λ, which isn't calculated. Correlations that make electrons heavier are left out.", "These figures depend on the U, and this method can leave a real Mott insulator metallic.", "These are the figures of the magnetic order that is given, and can change much with that order.", "The remaining notes are on the crystal's structure and ground state.", "r²SCAN+U can choose the wrong magnetic order, or give one to a crystal that really has none."], "caution": "The crystal's structure or ground state is in some doubt; see the notes after the results.", "values": {"plasma_frequency_eV": 0.98, "rms_fermi_velocity_1e5_m_per_s": 1.17, "resistivity_times_mean_free_path_1e-16_ohm_m2": 64.0, "lowest_plasma_frequency_eV": 0.71, "highest_plasma_frequency_eV": 1.21, "resistivity_times_mean_free_path_along_best_axis_1e-16_ohm_m2": 43.5, "resistivity_times_mean_free_path_along_worst_axis_1e-16_ohm_m2": 110, "spin_polarisation_of_current_percent": 100}, "structure": {"cell": {"a": 5.357, "b": 6.953, "c": 8.278, "alpha": 70.17, "beta": 73.92, "gamma": 72.11}, "sites": [["Cr", "1a", 0, 0, 0], ["Cr", "1c", 0, 0.5, 0], ["Cr", "2i", 0.281, 0.1712, 0.5721], ["Cr", "2i", 0.2885, 0.6709, 0.5739], ["Cr", "2i", 0.3406, 0.1578, 0.2107], ["Cr", "2i", 0.3496, 0.6534, 0.207], ["O", "2i", 0.0134, 0.1883, 0.7678], ["O", "2i", 0.0708, 0.1903, 0.4162], ["O", "2i", 0.0845, 0.1982, 0.0769], ["O", "2i", 0.2591, 0.46, 0.1316], ["O", "2i", 0.283, 0.4888, 0.8008], ["O", "2i", 0.3088, 0.4678, 0.4561], ["O", "2i", 0.3689, 0.8518, 0.9802], ["O", "2i", 0.4138, 0.8688, 0.6359], ["O", "2i", 0.4152, 0.8438, 0.322]], "relaxed_in": "r²SCAN+U (U = 1 eV on Cr)", "starting_structure": "a guess, made by putting other elements into another crystal's structure, and relaxing or resizing it with learned potentials"}, "ground_state": {"method": "r²SCAN+U", "program": "dft", "energy_above_hull_meV_per_atom": 13, "magnetic_order": "ferromagnetic"}, "notes_on_the_results": {"notes": ["The plasma frequency is 1.21 eV at 25° from the normal to the bc plane, 0.95 at 13° from b and 0.71 at 6° from [1−11], with a root mean square of 0.98.", "The resistivity times λ is 43.5 × 10⁻¹⁶ Ω m² at 25° from the normal to the bc plane, 67.3 at 11° from b and 110 at 7° from [1−11], with a harmonic mean of 64.0.", "The mean plasma frequency is 0.98 eV for the majority spin and 0.00 eV for the minority spin, which add in squares. In these sums the two spins have 0.26 and 0.00 states per eV and atom. With one relaxation time, the current's spin polarisation is 100%, in favour of the majority spin.", "The remaining notes are on the crystal's structure and ground state.", "The crystal comes out as a metal with its U, which suits insulators: a U favours moments, and an order of charges or orbitals that would open a gap can be missed."]}, "run_times": {"this_property": ["r²SCAN+U single point with band energies, 19 runs (28 atoms, 378 k-points, spin-polarised): from 73 s (bands at 211 k-points) to 3.7 min (bands at 355 k-points) on 16 vCPUs, summing to 32 min.", "BoltzTraP2, band interpolation and Boltzmann transport, 3 runs (28 atoms, 10 bands): from 3 s (148 irreducible k-points) to 6 s (1,106 irreducible k-points) on 4 vCPUs (Intel Xeon), summing to 13 s.", "BoltzTraP2, band interpolation and Boltzmann transport (28 atoms, 10 bands, 3,194 irreducible k-points): 20 s on 32 vCPUs (AMD EPYC).", "Together these used 8.7 vCPU-hours."]}}